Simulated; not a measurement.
{"formula": "Ni14GaSb", "space_group": "P4/mmm", "property": "magnetic ground state among collinear orders", "method": {"name": "r²SCAN", "program": "dft", "known_error": "On metals of V to Ni other than oxides and halides in our tests, it told rightly whether a magnet has a net moment or is an antiferromagnet in 82 of 96, made strong magnets' net moments 14% too large on average, and gave moments to 13 of 22 that have no magnetic order. Its competing phases and elements may have used any of our builds. Put on one zero, their energies agreed within 0.13 meV per atom in nine of ten, but about one magnetic run in fifty ended in another state."}, "notes": ["The moments are spins alone, and a site's is that within a sphere whose radius is about 0.4 of its atom's shortest bond.", "A label such as Ni1 counts that element's sites, in the structure's order.", "The values with spin–orbit coupling rest on a further run, with no atom moved and the spins started along c. All the others leave it out.", "Moments that are too large can reverse the polarisation's sign, as they do in iron.", "In our tests r²SCAN made most magnetic metals' net moments too large, a few by over half. A weak moment can be several times too large, and even a large one may not be real."], "caution": "Some of these results are doubtful; see the notes after them.", "structure": {"cell": {"a": 5.039, "c": 7.063}, "sites": [["Ni", "1a", 0, 0, 0], ["Ni", "1c", 0.5, 0.5, 0], ["Ni", "2e", 0, 0.5, 0.5], ["Ni", "2f", 0, 0.5, 0], ["Ni", "8r", 0.2463, 0.2463, 0.2383], ["Ga", "1b", 0, 0, 0.5], ["Sb", "1d", 0.5, 0.5, 0.5]], "relaxed_in": "r²SCAN", "starting_structure": "a calculated one from the Alexandria database"}, "values": {"magnetic_order": "ferromagnetic", "kind_of_order_is_decided_in_this_method": false, "net_moment_μB_per_formula_unit": 7.79, "magnetisation_T": 0.51, "site_moments_μB": {"Ni1": 0.87, "Ni2": 0.95, "Ni3": 0.22, "Ni4": 0.81, "Ni5": 0.59}, "spin_polarisation_at_fermi_level_percent": -76, "with_spin_orbit": {"sizes_of_spin_moments_μB": {"Ni": {"from": 0.18, "to": 0.95}}, "net_spin_moment_μB_per_formula_unit": 7.46}, "without_it_on_the_same_k_points": {"sizes_of_spin_moments_μB": {"Ni": {"from": 0.17, "to": 0.95}}, "net_spin_moment_μB_per_formula_unit": 7.49}, "list_of_orders": [{"order": "parallel spins", "energy_meV_per_magnetic_atom": 0}, {"order": "spins opposed in all of the Ni5–Ni5 pairs at 3.70 Å", "energy_meV_per_magnetic_atom": 1.2}, {"order": "no moments", "energy_meV_per_magnetic_atom": 60}]}, "ground_state": {"method": "r²SCAN", "program": "dft", "energy_above_hull_meV_per_atom": 42}, "notes_on_the_results": {"notes": ["By their coarse meshes of k-points, the list's energies can be several meV off.", "The polarisation is averaged over about 0.1 eV, and is negative since it favours the minority spin.", "The magnetic order is undecided, since the lowest states are too close to rank with confidence. One of them has opposed spins and no net moment, and the values are for another.", "This is the lowest state found from 11 collinear starts. The list's distances and energies, per magnetic atom, are from rougher runs with fewer k-points, on the structure relaxed from parallel spins. With the two compared states relaxed and with the full k-points, the best other state lies 1.2 meV per magnetic atom higher. The atoms that count as magnetic here are 6/7 of the Ni."]}}